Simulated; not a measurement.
{"material": "CuZn(110) on MgB₂(10−11) (aluminium diboride structure)", "family": "metal films on borides", "design": {"metal": "CuZn(110)", "substrate": "MgB2(10-11)"}, "interface": "CuZn(110) on MgB₂(10−11) (aluminium diboride structure)", "metal_structure": "caesium chloride", "model": "A clean film on a clean face, at 0 K. It is strained to a common cell with at least six of its atoms to a layer, and never to a smaller one or a multiple of that, even where the two lattices match, so it usually meets the face at many different sites. The work of adhesion is the work to part them, or twice the metal's surface energy if that is less. The contact angle follows from it by the Young–Dupré equation.", "method": "r²SCAN+rVV10 with PAW at 450 eV, in the DFT code. The learned potential PET-MAD searched for the face's reconstruction and the film's placing, and DFT relaxed the lowest that it found, with the ceramic's lower half held and the film's outer layers rigid. There is no dipole correction. Each material's crystal and surface energy, and an insulator's band edges, were calculated once beforehand, and aren't among this design's timed runs.", "check_against_measurements": {"summary": "The work of adhesion was compared with published wetting, mostly read at second hand (Samsonov 1973, Passerone 2006 and 2007, and others). Nearly all is of liquid drops, whose works were divided by 0.78, the median ratio of the liquids' measured tensions to the calculated surface energies. On 18 pairs, changes were 1.21 J/m² off, against 1.36 for predicting none. All 18 were calculated to wet fully, though 13 were measured at over 90°, perhaps on oxidised faces. Each value is then twice the metal's surface energy, whatever the substrate. With one disputed pair, Cu on TiB₂, the method is no better than predicting no change. The height is unchecked. Those pairs are all on TiB₂, ZrB₂ and HfB₂, so the other borides are unchecked, as are films of Sb, Bi and compounds.", "properties": {"work of adhesion": {"bar": "missed, with an error in a change of 1.21 J/m² where at most 0.45 was allowed, and 55% of signs right where 80% were needed", "least_change_taken_as_resolved": "1.3 J/m²"}}}, "warnings": ["The film is perfectly ordered, and none of its elements is let gather at a face. Its contact angle is only formal."], "work_of_adhesion_J_per_m2": 2.39, "work_to_part_J_per_m2": 2.39, "work_to_part_before_sides_relax_J_per_m2": 3.07, "work_to_part_by_PET_MAD_J_per_m2": 2.16, "given_back_as_sides_relax_J_per_m2": {"film": 0.23, "ceramic": 0.45}, "contact_angle_degrees": 61, "metal_surface_energy_J_per_m2": 1.61, "ceramic_surface_energy_mean_of_both_faces_J_per_m2": 2.13, "first_layer_above_highest_ceramic_atom_angstrom": 1.83, "first_layer_to_nearest_ceramic_atom": {"Cu–B": {"least_angstrom": 2.14, "mean_angstrom": 2.29, "film_atoms": 7, "film_atoms_near_the_least": 5, "near_means_within_angstrom": 0.35}, "Cu–Mg": {"least_angstrom": 2.57, "mean_angstrom": 2.73, "film_atoms": 7, "film_atoms_near_the_least": 6, "near_means_within_angstrom": 0.35}, "Zn–B": {"least_angstrom": 2.23, "mean_angstrom": 2.39, "film_atoms": 7, "film_atoms_near_the_least": 5, "near_means_within_angstrom": 0.35}, "Zn–Mg": {"least_angstrom": 2.64, "mean_angstrom": 2.79, "film_atoms": 7, "film_atoms_near_the_least": 6, "near_means_within_angstrom": 0.35}}, "in_the_top_angstrom_of_a_cell_of_the_bare_face": "2 B and 1 Mg", "area_angstrom2": 80.9, "film_principal_strains": [0.0332, -0.0633], "angle_as_laid_between_film_shortest_in_plane_bond_and_face_shortest_repeat_degrees": 14.6, "k_mesh": [3, 3, 1], "crystals": ["MgB₂ is indexed in P6/mmm, with a = 3.067 Å, c = 3.504 Å, as DFT relaxed it. It started from the Crystallography Open Database's entry 1000026, which PET-MAD relaxed first.", "CuZn is indexed in Pm-3m, with a = 2.906 Å, as DFT relaxed it. It started from the Crystallography Open Database's entry 9008814, which PET-MAD relaxed first."], "structure_relaxed_by_PET_MAD": {"cell_angstrom": [[-6.677, -5.793, 0.0], [7.293, -5.793, 0.0], [0.0, 0.0, 26.119]], "elements": ["B", "B", "B", "B", "B", "B", "Mg", "Mg", "Mg", "Mg", "Mg", "Mg", "B", "B", "B", "B", "B", "B", "B", "B", "B", "B", "B", "B", "Mg", "Mg", "Mg", "Mg", "Mg", "Mg", "B", "B", "B", "B", "B", "B", "B", "B", "B", "B", "B", "B", "Mg", "Mg", "Mg", "Mg", "Mg", "Mg", "B", "B", "B", "B", "B", "B", "B", "B", "B", "B", "B", "B", "Mg", "Mg", "Mg", "Mg", "Mg", "Mg", "B", "B", "B", "B", "B", "B", "Zn", "Zn", "Zn", "Zn", "Zn", "Zn", "Zn", "Cu", "Cu", "Cu", "Cu", "Cu", "Cu", "Cu", "Zn", "Zn", "Zn", "Zn", "Zn", "Zn", "Zn", "Cu", "Cu", "Cu", "Cu", "Cu", "Cu", "Cu", "Zn", "Zn", "Zn", "Zn", "Zn", "Zn", "Zn", "Cu", "Cu", "Cu", "Cu", "Cu", "Cu", "Cu", "Zn", "Zn", "Zn", "Zn", "Zn", "Zn", "Zn", "Cu", "Cu", "Cu", "Cu", "Cu", "Cu", "Cu"], "positions_angstrom": [[-1.103, -6.115, 5.5], [-0.092, -3.219, 5.5], [2.544, -9.011, 5.5], [-5.759, -6.115, 5.5], [3.554, -6.115, 5.5], [-2.113, -9.011, 5.5], [1.157, -6.903, 5.688], [2.168, -4.006, 5.688], [-2.489, -4.006, 5.688], [-3.5, -6.903, 5.688], [5.814, -6.903, 5.688], [0.147, -9.799, 5.688], [-1.196, -7.706, 5.85], [-0.186, -4.81, 5.85], [-4.842, -4.81, 5.85], [0.825, -1.913, 5.85], [3.461, -7.706, 5.85], [4.471, -4.81, 5.85], [-0.227, -8.044, 7.472], [0.784, -5.148, 7.472], [-3.873, -5.148, 7.472], [1.794, -2.251, 7.472], [4.43, -8.044, 7.472], [5.44, -5.148, 7.472], [-1.602, -5.939, 7.854], [-0.591, -3.043, 7.854], [2.045, -8.835, 7.854], [-6.258, -5.939, 7.854], [3.055, -5.939, 7.854], [-2.612, -8.835, 7.854], [0.703, -6.743, 8.158], [1.713, -3.846, 8.158], [-2.944, -3.846, 8.158], [-3.954, -6.743, 8.158], [5.359, -6.743, 8.158], [-0.308, -9.639, 8.158], [1.725, -7.1, 9.58], [2.735, -4.2, 9.584], [-1.921, -4.207, 9.58], [-2.944, -7.095, 9.602], [-0.911, -1.304, 9.584], [0.701, -9.991, 9.596], [-0.623, -7.907, 9.932], [0.406, -5.02, 9.909], [-4.269, -5.011, 9.932], [1.404, -2.106, 9.926], [4.054, -7.918, 9.906], [5.049, -5.003, 9.921], [-1.931, -5.825, 10.286], [-0.919, -2.936, 10.275], [1.708, -8.719, 10.282], [-6.602, -5.814, 10.299], [2.735, -5.833, 10.269], [-2.964, -8.709, 10.306], [-0.902, -6.183, 11.712], [0.111, -3.292, 11.699], [2.741, -9.076, 11.707], [-5.625, -6.153, 11.763], [3.765, -6.18, 11.697], [-1.982, -9.052, 11.778], [1.419, -7.017, 11.976], [2.386, -4.115, 11.943], [-2.237, -4.125, 11.963], [-3.279, -6.936, 12.019], [6.027, -6.996, 11.965], [0.365, -9.848, 12.003], [-1.017, -7.76, 12.395], [0.078, -4.915, 12.34], [-4.642, -4.855, 12.432], [0.951, -1.963, 12.388], [3.712, -7.794, 12.294], [4.619, -4.867, 12.408], [-7.657, -11.373, 14.2], [-3.549, -9.779, 14.505], [0.231, -8.107, 14.272], [-2.671, -12.241, 14.141], [1.424, -10.658, 14.387], [-1.504, -14.588, 14.396], [-4.711, -7.391, 14.366], [-3.422, -5.203, 14.246], [-6.247, -9.266, 13.924], [-2.186, -7.737, 14.293], [-5.184, -11.588, 14.321], [-1.068, -10.358, 14.301], [-3.988, -14.39, 13.966], [0.086, -12.7, 14.474], [-3.17, -6.628, 16.395], [-5.98, -10.722, 16.457], [-2.0, -9.102, 16.442], [-4.831, -13.257, 16.27], [-0.908, -11.596, 16.474], [-3.692, -15.68, 16.4], [-7.056, -8.332, 16.435], [-8.531, -10.355, 16.387], [-4.561, -8.718, 16.516], [-7.338, -12.784, 16.398], [-3.461, -11.235, 16.46], [0.441, -9.517, 16.418], [-2.332, -13.623, 16.49], [1.612, -12.023, 16.47], [-7.553, -11.427, 18.564], [-3.65, -9.772, 18.564], [0.254, -8.117, 18.564], [-2.52, -12.254, 18.564], [1.384, -10.599, 18.564], [-1.39, -14.737, 18.564], [-4.779, -7.289, 18.564], [-3.392, -5.22, 18.564], [-6.166, -9.358, 18.564], [-2.263, -7.703, 18.564], [-5.036, -11.84, 18.564], [-1.133, -10.185, 18.564], [-3.907, -14.323, 18.564], [-0.003, -12.668, 18.564], [-2.827, -6.462, 20.619], [-5.601, -10.599, 20.619], [-1.698, -8.944, 20.619], [-4.472, -13.082, 20.619], [-0.568, -11.427, 20.619], [-3.342, -15.564, 20.619], [-6.731, -8.117, 20.619], [-8.118, -10.185, 20.619], [-4.214, -8.53, 20.619], [-6.988, -12.668, 20.619], [-3.085, -11.013, 20.619], [0.819, -9.358, 20.619], [-1.955, -13.496, 20.619], [1.949, -11.84, 20.619]]}, "structure_relaxed_by_DFT": {"cell_angstrom": [[-6.677, -5.793, 0.0], [7.293, -5.793, 0.0], [0.0, 0.0, 26.119]], "elements": ["B", "B", "B", "B", "B", "B", "Mg", "Mg", "Mg", "Mg", "Mg", "Mg", "B", "B", "B", "B", "B", "B", "B", "B", "B", "B", "B", "B", "Mg", "Mg", "Mg", "Mg", "Mg", "Mg", "B", "B", "B", "B", "B", "B", "B", "B", "B", "B", "B", "B", "Mg", "Mg", "Mg", "Mg", "Mg", "Mg", "B", "B", "B", "B", "B", "B", "B", "B", "B", "B", "B", "B", "Mg", "Mg", "Mg", "Mg", "Mg", "Mg", "B", "B", "B", "B", "B", "B", "Zn", "Zn", "Zn", "Zn", "Zn", "Zn", "Zn", "Cu", "Cu", "Cu", "Cu", "Cu", "Cu", "Cu", "Zn", "Zn", "Zn", "Zn", "Zn", "Zn", "Zn", "Cu", "Cu", "Cu", "Cu", "Cu", "Cu", "Cu", "Zn", "Zn", "Zn", "Zn", "Zn", "Zn", "Zn", "Cu", "Cu", "Cu", "Cu", "Cu", "Cu", "Cu", "Zn", "Zn", "Zn", "Zn", "Zn", "Zn", "Zn", "Cu", "Cu", "Cu", "Cu", "Cu", "Cu", "Cu"], "positions_angstrom": [[-1.103, -6.115, 5.5], [-0.092, -3.219, 5.5], [2.544, -9.011, 5.5], [-5.759, -6.115, 5.5], [3.554, -6.115, 5.5], [-2.113, -9.011, 5.5], [1.157, -6.903, 5.688], [2.168, -4.006, 5.688], [-2.489, -4.006, 5.688], [-3.5, -6.903, 5.688], [5.814, -6.903, 5.688], [0.147, -9.799, 5.688], [-1.196, -7.706, 5.85], [-0.186, -4.81, 5.85], [-4.842, -4.81, 5.85], [0.825, -1.913, 5.85], [3.461, -7.706, 5.85], [4.471, -4.81, 5.85], [-0.227, -8.044, 7.472], [0.784, -5.148, 7.472], [-3.873, -5.148, 7.472], [1.794, -2.251, 7.472], [4.43, -8.044, 7.472], [5.44, -5.148, 7.472], [-1.602, -5.939, 7.854], [-0.591, -3.043, 7.854], [2.045, -8.835, 7.854], [-6.258, -5.939, 7.854], [3.055, -5.939, 7.854], [-2.612, -8.835, 7.854], [0.703, -6.743, 8.158], [1.713, -3.846, 8.158], [-2.944, -3.846, 8.158], [-3.954, -6.743, 8.158], [5.359, -6.743, 8.158], [-0.308, -9.639, 8.158], [1.727, -7.106, 9.6], [2.734, -4.205, 9.608], [-1.919, -4.21, 9.601], [-2.943, -7.099, 9.622], [-0.909, -1.31, 9.611], [0.703, -9.993, 9.62], [-0.63, -7.909, 9.955], [0.403, -5.023, 9.932], [-4.273, -5.014, 9.959], [1.401, -2.111, 9.95], [4.052, -7.917, 9.925], [5.048, -5.011, 9.941], [-1.948, -5.819, 10.294], [-0.936, -2.934, 10.29], [1.686, -8.71, 10.292], [-6.613, -5.818, 10.304], [2.723, -5.836, 10.274], [-2.976, -8.713, 10.304], [-0.904, -6.186, 11.742], [0.118, -3.297, 11.732], [2.735, -9.076, 11.733], [-5.636, -6.152, 11.81], [3.776, -6.19, 11.722], [-1.993, -9.053, 11.814], [1.414, -7.014, 12.02], [2.369, -4.115, 11.988], [-2.244, -4.124, 12.003], [-3.288, -6.93, 12.055], [6.016, -6.993, 12.015], [0.348, -9.84, 12.038], [-1.02, -7.759, 12.427], [0.102, -4.933, 12.355], [-4.645, -4.85, 12.451], [0.932, -1.961, 12.424], [3.727, -7.809, 12.314], [4.605, -4.873, 12.432], [-7.753, -11.421, 14.148], [-3.582, -9.818, 14.528], [0.176, -8.133, 14.302], [-2.78, -12.266, 14.16], [1.378, -10.701, 14.383], [-1.6, -14.588, 14.404], [-4.737, -7.453, 14.384], [-3.478, -5.223, 14.27], [-6.37, -9.272, 13.976], [-2.232, -7.791, 14.294], [-5.276, -11.567, 14.305], [-1.101, -10.43, 14.324], [-4.091, -14.427, 13.946], [0.059, -12.731, 14.485], [-3.177, -6.643, 16.389], [-5.989, -10.718, 16.446], [-1.996, -9.109, 16.433], [-4.848, -13.256, 16.238], [-0.911, -11.609, 16.49], [-3.699, -15.675, 16.379], [-7.075, -8.347, 16.428], [-8.54, -10.368, 16.371], [-4.57, -8.722, 16.53], [-7.35, -12.771, 16.38], [-3.47, -11.248, 16.467], [0.439, -9.532, 16.413], [-2.351, -13.615, 16.493], [1.615, -12.034, 16.454], [-7.53, -11.417, 18.539], [-3.627, -9.762, 18.539], [0.277, -8.107, 18.539], [-2.497, -12.244, 18.539], [1.406, -10.589, 18.539], [-1.367, -14.727, 18.539], [-4.756, -7.279, 18.539], [-3.37, -5.21, 18.539], [-6.143, -9.348, 18.539], [-2.24, -7.693, 18.539], [-5.014, -11.831, 18.539], [-1.11, -10.176, 18.539], [-3.884, -14.313, 18.539], [0.02, -12.658, 18.539], [-2.805, -6.452, 20.594], [-5.578, -10.589, 20.594], [-1.675, -8.934, 20.594], [-4.449, -13.072, 20.594], [-0.545, -11.417, 20.594], [-3.319, -15.555, 20.594], [-6.708, -8.107, 20.594], [-8.095, -10.176, 20.594], [-4.192, -8.521, 20.594], [-6.966, -12.658, 20.594], [-3.062, -11.003, 20.594], [0.842, -9.348, 20.594], [-1.932, -13.486, 20.594], [1.971, -11.831, 20.594]]}, "run_times": ["search of a film's placings with PET-MAD (128 atoms): 77 s on 16 vCPUs (AMD EPYC).", "r²SCAN+rVV10 relaxation of a slab, 5 runs (56 to 128 atoms): 83 to 797 s each on 16 vCPUs (AMD EPYC, Intel Xeon)."]}